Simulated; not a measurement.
{"formula": "Tl2MnCl4", "space_group": "P2_1/m", "property": "relaxed structure and formation energy", "method": {"name": "r²SCAN+U+rVV10 (U = 1.7 eV on Mn)", "program": "our DFT code", "known_error": "On oxides and halides with a U in our tests, it missed measured formation enthalpies by 0.03 eV per atom and volumes by 2% on average. Its competing phases and elements may have used any of our builds. Put on one zero, their energies agreed within 0.13 meV per atom in nine of ten, but about one magnetic run in fifty ended in another state."}, "notes": ["A learned potential took the relaxation's first steps, and DFT finished it. No distortion of lower symmetry was looked for, except any that an order of spins or orbitals brings, so the crystal may be unstable against one.", "The values with spin–orbit coupling rest on a further run, with no atom moved and the spins started along c. All the others leave it out. In our tests on six compounds, our DFT code and VASP differed by 0.01 eV per atom on average in the coupling's effect on the formation energy.", "The hull is built from a list of measured and predicted phases of these elements, in the same method. Most of those were relaxed by a learned potential and then loosely by DFT, which in a few left the potential's cell as it was.", "The energies of the metals with a U, and of O₂, F₂ and Cl₂, each have a shift that is fitted to measured formation enthalpies.", "A label such as Tl1 counts that element's sites, in the structure's order.", "The formation energy is relative to hcp Tl, Mn's fitted energy and Cl₂'s fitted energy.", "Our list of phases has no other structure of this formula, so none was compared.", "In our tests on five chlorides and bromides, the gap in r²SCAN with a U was up to 1.5 eV too narrow.", "With spin–orbit coupling a gap in r²SCAN+U+rVV10 is usually too narrow, so it needn't be nearer the real one than the gap without.", "r²SCAN+U+rVV10 can choose the wrong magnetic order, or give one to a crystal that really has none."], "structure": {"cell": {"a": 6.719, "b": 6.985, "c": 9.163, "beta": 110.58}, "sites": [["Tl", "2e", 0.1851, 0.25, 0.0301], ["Tl", "2e", 0.3015, 0.25, 0.5826], ["Mn", "2e", 0.7915, 0.25, 0.2181], ["Cl", "2e", 0.5578, 0.25, 0.3554], ["Cl", "2e", 0.6163, 0.25, 0.9444], ["Cl", "4f", -0.0292, 0.4904, 0.7132]], "relaxed_in": "r²SCAN+U+rVV10 (U = 1.7 eV on Mn)", "before_relaxation": {"source": "a calculated one from the Alexandria database", "space_group": "P2_1/m", "cell": {"a": 7.313, "b": 7.272, "c": 8.982, "beta": 109.02}, "sites": [["Tl", "2e", 0.2116, 0.25, 0.0485], ["Tl", "2e", 0.2723, 0.25, 0.568], ["Mn", "2e", 0.7678, 0.25, 0.2032], ["Cl", "2e", 0.5717, 0.25, 0.3641], ["Cl", "2e", 0.585, 0.25, 0.9343], ["Cl", "4f", 0.0153, 0.5003, 0.7348]]}}, "values": {"formation_energy_eV_per_atom": -1.331, "energy_above_hull_meV_per_atom": 57, "band_gap_eV": 3.68, "gap_is_direct": false, "least_direct_gap_eV": 3.84, "density_g_per_cm3": 5.0, "volume_Å3_per_atom": 28.75, "magnetic_order": "antiferromagnetic", "kind_of_order_is_decided_in_this_method": true, "net_moment_μB_per_formula_unit": 0.0, "formation_energy_with_spin_orbit_eV_per_atom": -1.278, "band_gap_with_spin_orbit_eV": 3.38, "dimensions_of_bonding": 3, "is_polar": false, "nearest_neighbours_Å": {"Mn–Cl": 2.33, "Tl–Cl": 3.13}, "neighbours": {"Tl1": "9 Cl at 3.15 to 3.72 Å and 1 Mn at 3.63 Å", "Tl2": "8 Cl at 3.13 to 3.61 Å", "Mn": "4 Cl (1 at 2.33, 2 at 2.35 and 1 at 2.37 Å) [MnCl₄ tetrahedron, angles 101 to 113°]", "Cl1": "1 Mn at 2.33 Å and 4 Tl (1 at 3.13, 1 at 3.15 and 2 at 3.61 Å)", "Cl2": "1 Mn at 2.37 Å and 5 Tl at 3.25 to 3.72 Å", "Cl3": "1 Mn at 2.35 Å and 4 Tl at 3.22 to 3.41 Å"}, "lowest_mixture_of_other_formulas": [{"formula": "TlMnCl3", "space_group": "Pnma", "share_of_atoms": 0.714, "formation_energy_eV_per_atom": -1.48, "structure_is_from": "the Materials Project"}, {"formula": "TlCl", "space_group": "Pm-3m", "share_of_atoms": 0.286, "formation_energy_eV_per_atom": -1.158, "structure_is_from": "the Materials Project"}], "energy_above_that_mixture_meV_per_atom": 57}, "notes_on_the_results": {"notes": ["The lowest orders that were compared lie within 1 meV per magnetic atom of each other, so in this method the crystal would order only below about 10 K, if at all, unless other pairs of spins couple more strongly.", "Through its 9 Cl, Tl1 shares faces with 4 Tl and 1 Mn, edges with 4 Tl and 3 Mn, and corners with 9 Tl. Through its 8 Cl, Tl2 shares faces with 2 Tl, edges with 6 Tl and 3 Mn, and corners with 7 Tl and 2 Mn. Through its 4 Cl, Mn shares a face with 1 Tl, edges with 6 Tl, and corners with 2 Tl.", "Occupations of the d shells' natural orbitals, out of 1 for each spin, with U = 1.7 eV on Mn: Mn, majority 1.00 × 2, 0.99 × 3 and minority 0.09, 0.08 × 2, 0.04 × 2.", "The band gap is indirect, from Γ to a point near k = (0.5, 0.33, 0). The least direct gap lies at a point near k = (0.5, 0.28, 0). Here k is in the reciprocal axes of the conventional cell."]}, "run_times": {"relaxation_and_ground_state": ["The learned potential PET-OMat, first guess at the structure, which DFT may not use (14 atoms): 11 s on 4 vCPUs (Intel Xeon).", "Our DFT code, r²SCAN+U+rVV10 single point, 6 runs (14 atoms, spin-polarised): from 15 s (20 k-points, light settings) to 20 s (24 k-points) on 4 vCPUs (Intel Xeon), summing to 1.7 min.", "Our DFT code, r²SCAN+U+rVV10 single point, 15 runs (spin-polarised, light settings): from 5 s (28 atoms, 12 k-points) to 17 s (28 atoms, 24 k-points) on 16 vCPUs, summing to 2.0 min.", "Our DFT code, r²SCAN+U+rVV10 relaxation, 4 runs (14 atoms, spin-polarised): from 8 s (24 k-points, 2 steps) to 53 s (96 k-points, 2 steps) on 16 vCPUs, summing to 88 s.", "Our DFT code, r²SCAN+U+rVV10 single point with band energies, 3 runs (14 atoms, spin-polarised): from 14 s (20 k-points, bands at 16 k-points) to 62 s (96 k-points, bands at 85 k-points) on 16 vCPUs, summing to 95 s.", "Our DFT code, r²SCAN+U+rVV10+SOC single point with band energies, 2 runs (14 atoms, 20 k-points): 15 s (bands at 16 k-points) and 20 s (with a search for the band edges over many further k-points) on 16 vCPUs (AMD EPYC).", "Together these used 98 vCPU-minutes."]}}